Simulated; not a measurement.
{"formula": "KCeTiO4", "space_group": "P4/nmm", "property": "effective masses", "method": {"name": "r²SCAN+U without spin–orbit coupling or phonons, as the bare bands' conductivity masses, averaged over each edge's carriers at 300 K", "program": "The DFT code and BoltzTraP2 26.3.1"}, "notes": ["A carrier's mass is the harmonic mean over directions.", "The distance to the next band is the least at one k-point, among the states within 0.1 eV of the edge.", "The masses are averaged over magnetic domains.", "A density-of-states mass is that of one band with both spins which would hold as many carriers.", "The moments are held in their order, which a real crystal may have lost at 300 K. Another order, even of nearly the same energy, can halve or double a heavy mass.", "Values are capped at 50 mₑ. A heavier mass is only rough, and the interpolation's noise can make it far too light.", "These masses can depend strongly on the U, and with the same U two codes differed by a quarter in one of our tests. Real carriers in such a crystal may hop as small polarons, which are left out.", "The remaining notes are on the crystal's structure and ground state.", "In our tests on UO₂, CeO₂ and CeF₃, the gap in r²SCAN+U was about 1 to 3 eV too narrow (against the measured gaps in Chen and Kaltsoyannis, J. Phys. Chem. C 126, 11426, 2022; Lukens et al., Chemical Science, 2023; and Itoh et al., Journal of Luminescence, 2009).", "r²SCAN+U can choose the wrong magnetic order, or give one to a crystal that really has none."], "caution": "Some of these results are doubtful; see the notes after them.", "values": {"electron_mass_mₑ": 0.98, "electron_masses_by_direction_mₑ": {"in the ab plane": 0.66, "along c": "over 50"}, "electron_density_of_states_mass_mₑ": 2.0, "effective_density_of_conduction_states_at_300_K_per_cm3": 7.3e+19, "conduction_bottom_at": "Z", "distance_to_the_next_conduction_band_of_its_spin_eV": 0.0, "distance_to_the_conduction_bottom_of_the_other_spin_eV": 0.02, "hole_mass_mₑ": 5.5, "hole_masses_by_direction_mₑ": {"in the ab plane": 3.7, "along c": "over 50"}, "hole_density_of_states_mass_mₑ": 3.2, "effective_density_of_valence_states_at_300_K_per_cm3": 1.4e+20, "valence_top_at": "Γ", "distance_to_the_next_valence_band_of_its_spin_eV": 0.04, "distance_to_the_valence_top_of_the_other_spin_eV": 2.86}, "structure": {"origin_choice": 2, "cell": {"a": 3.824, "c": 13.462}, "sites": [["K", "2c", 0.25, 0.25, 0.0923], ["Ce", "2c", 0.25, 0.25, 0.3958], ["Ti", "2c", 0.25, 0.25, 0.7572], ["O", "2c", 0.25, 0.25, 0.5677], ["O", "2c", 0.25, 0.25, 0.8869], ["O", "4f", 0.75, 0.25, 0.2744]], "relaxed_in": "r²SCAN+U (U = 1 eV on Ce and 1.4 eV on Ti)", "starting_structure": "a calculated one, made by putting other elements into a structure from the Materials Project or the Crystallography Open Database and relaxing it with the learned potential PET-OMat"}, "ground_state": {"method": "r²SCAN+U", "program": "dft", "energy_above_hull_meV_per_atom": 0, "magnetic_order": "ferromagnetic", "kind_of_order_is_decided_in_this_method": false}, "notes_on_the_results": {"notes": ["Electrons, whose edge lies at Z: 0.66 mₑ in the ab plane and 46000 along c, with a harmonic mean of 0.98. Their density-of-states mass, that of one band with both spins which would hold as many carriers as all their valleys do, is 2.04 mₑ. Two bands of one spin meet at the edge, to within 5 meV. The other spin's edge lies about 0.02 eV higher.", "The valence band comes within 0.02 eV of its top at Z too.", "Holes, whose edge lies at Γ: 3.68 mₑ in the ab plane and over 100000 along c, with a harmonic mean of 5.52. Their band comes within 0.02 eV of that edge at Z, where the gap counts as direct. Their density-of-states mass, that of one band with both spins which would hold as many carriers as all their valleys do, is 3.19 mₑ. At the edge's own wavevector, the next band of its spin lies 0.11 eV lower. Among the states within 0.1 eV of the edge, that vertical distance falls to about 0.04 eV. The other spin's edge lies about 2.86 eV lower.", "HSE06 puts the conduction bottom at Γ, so the electrons' masses may differ from these.", "The gap of these bands, 0.30 eV, is well under HSE06's, 1.77, so their edges may be other states than the real ones, or have other shapes.", "The conduction band may be cerium's 4f, which r²SCAN misplaces.", "The remaining notes are on the crystal's structure and ground state.", "The magnetic order is undecided, since the lowest states are too close to rank with confidence.", "An order of the f orbitals strains the crystal by up to 0.3%, which is averaged out in the structure that is given."], "on_the_method": {"known_error": "We have no test on magnets or on bands as narrow as its holes', whose masses depend strongly on the functional and the U, and whose real carriers often hop as small polarons."}}, "run_times": {"this_property": ["r²SCAN+U single point with band energies, 6 runs (14 atoms, 196 k-points, spin-polarised): from 18 s (bands at 69 k-points) to 75 s (bands at 320 k-points) on 16 vCPUs, summing to 4.7 min.", "BoltzTraP2, band interpolation and Boltzmann transport (14 atoms, 6 bands, 229 irreducible k-points): 6 s on 4 vCPUs (AMD EPYC).", "Together these used 76 vCPU-minutes."]}}